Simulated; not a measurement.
{"formula": "TiCrFeAl", "space_group": "F-43m", "property": "magnetic ordering temperature, exchange couplings and magnons", "method": {"name": "r²SCAN linear response, with a classical Monte Carlo", "program": "The DFT code and UppASD 6.0.2", "known_error": "On insulators it came within a fifth of the measured ordering temperature for 10 of 16 in our first test, but within a quarter for only 3 of 11 in a second, where it gave 0.5 to 5 times the measured one."}, "notes": ["The spins are turned slightly, with all the electrons free to relax, and the energy is mapped on E = −Σ J e·e over pairs of unit vectors, so a positive J favours parallel spins.", "The magnons are from linear spin-wave theory without anisotropy.", "The response is on a k-mesh of 512 points, with 52 empty bands and a smearing of 0.05 eV.", "The Curie–Weiss temperature is much rougher than an ordering temperature, and can have the wrong sign where couplings compete.", "A coupling's neighbours are the number of such pairs that an atom of its first site has, on average.", "With the same couplings, quantum spins S would have mean-field and Curie–Weiss temperatures (S + 1)/S times as large as these classical ones.", "For Cr, Mn, Fe and Ni, r²SCAN's couplings are about 1.1 to 1.7 times too strong (judging by Alaei et al., arXiv:2504.15764). Classical spins order too low, which partly hides that in the temperature.", "The remaining notes are on the crystal's structure and ground state.", "r²SCAN puts the magnetic metals Cr, Fe and Co too low in energy beside many of their compounds, so one that has been made can seem unstable, most of all where that element is among its competing phases.", "In an intermetallic compound, boride, carbide or silicide of a transition metal, the gap in r²SCAN can be too wide as well as too narrow.", "r²SCAN can choose the wrong magnetic order, or give one to a crystal that really has none."], "values": {"curie_temperature_K": 1350, "mean_field_temperature_K": 1640, "curie_weiss_temperature_K": 1640, "model_keeps_the_order": true, "magnon_bandwidth_meV": 375, "spin_wave_stiffness_meV_Å2": 955, "exchange_stiffness_pJ_per_m": 22, "mean_spins_with_what_they_induce_μB": {"Cr": 2.99}, "chief_couplings": [{"pair": "Cr–Cr", "distance_Å": 4.22, "neighbours": 12, "J_meV": 32.8}, {"pair": "Cr–Cr", "distance_Å": 5.97, "neighbours": 6, "J_meV": 0.46}, {"pair": "Cr–Cr", "distance_Å": 7.31, "neighbours": 24, "J_meV": 1.3}]}, "structure": {"cell": {"a": 5.968}, "sites": [["Ti", "4a", 0, 0, 0], ["Cr", "4c", 0.25, 0.25, 0.25], ["Fe", "4d", 0.75, 0.75, 0.75], ["Al", "4b", 0.5, 0.5, 0.5]], "relaxed_in": "r²SCAN", "starting_structure": "a calculated one from the Open Quantum Materials Database"}, "ground_state": {"method": "r²SCAN", "program": "dft", "energy_above_hull_meV_per_atom": 4, "magnetic_order": "ferromagnetic"}, "notes_on_the_results": {"notes": ["In this calculation it is an insulator. The moment on Ti (0.17 μB) counts as induced, and not as a spin.", "All of one atom's couplings add up to: Cr +424 meV. The model fades them out between 7 and 14 Å, and each sum is of the faded ones, though the chief couplings are given whole.", "In the model this order is stable against every small turn, so no spiral, canting or other order lies lower."]}, "run_times": {"this_property": ["r²SCAN single point (4 atoms, 7×7×7 k-mesh, spin-polarised, light settings): 5 s on 4 vCPUs (Intel Xeon).", "r²SCAN single point with exchange couplings (4 atoms, 8×8×8 k-mesh, spin-polarised): 63 s on 4 vCPUs (Intel Xeon).", "UppASD, classical Heisenberg Monte Carlo temperature scan with the model's ground state and spin waves (1 spin and 112 couplings per cell, supercells of some thousands of spins): 22 s on 16 vCPUs (AMD EPYC).", "Together these used 10 vCPU-minutes."]}}